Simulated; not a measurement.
{"formula": "Sr2CuTaS5", "space_group": "Cmc2_1", "property": "relaxed structure and formation energy", "method": {"name": "r²SCAN", "program": "dft", "known_error": "On compounds other than oxides and halides in our tests, it missed measured formation enthalpies by 0.06 eV per atom and volumes by 1.6% on average. Its competing phases and elements may have used any of our builds. Put on one zero, their energies agreed within 0.13 meV per atom in nine of ten, but about one magnetic run in fifty ended in another state."}, "notes": ["A learned potential took the relaxation's first steps, and DFT finished it. No distortion of lower symmetry was looked for, except any that an order of spins or orbitals brings, so the crystal may be unstable against one.", "The values with spin–orbit coupling rest on a further run, with no atom moved. All the others leave it out.", "The hull is built from a list of measured and predicted phases of these elements, in the same method. Most of those were relaxed by a learned potential and then loosely by DFT, which in a few left the potential's cell as it was.", "In our tests the cohesive energies of 22 transition metals missed by 0.4 eV per atom on average, and a compound carries its elements' errors in proportion.", "A label such as Sr1 counts that element's sites, in the structure's order.", "Our list of phases has no other structure of this formula, so none was compared.", "r²SCAN puts Cu's and Ag's filled d levels too high, so such a compound's gap is typically 0.6 to 1.1 eV too narrow, and can close."], "caution": "Some of these results are doubtful; see the notes after them.", "structure": {"cell": {"a": 3.775, "b": 17.23, "c": 12.03}, "sites": [["Sr", "4a", 0, 0.1108, 0], ["Sr", "4a", 0, 0.1203, 0.3654], ["Cu", "4a", 0, 0.4236, 0.2463], ["Ta", "4a", 0, 0.1972, 0.6686], ["S", "4a", 0, 0.0621, 0.6393], ["S", "4a", 0, 0.2885, 0.0295], ["S", "4a", 0, 0.2984, 0.3109], ["S", "4a", 0, 0.3429, 0.6774], ["S", "4a", 0, 0.4969, 0.4021]], "relaxed_in": "r²SCAN", "before_relaxation": {"source": "a calculated one from the Alexandria database", "space_group": "Cmc2_1", "cell": {"a": 3.781, "b": 17.38, "c": 12.063}, "sites": [["Sr", "4a", 0, 0.1114, 0], ["Sr", "4a", 0, 0.1199, 0.3663], ["Cu", "4a", 0, 0.4223, 0.2463], ["Ta", "4a", 0, 0.1979, 0.6687], ["S", "4a", 0, 0.063, 0.6381], ["S", "4a", 0, 0.2878, 0.029], ["S", "4a", 0, 0.2975, 0.3115], ["S", "4a", 0, 0.3429, 0.6777], ["S", "4a", 0, 0.4963, 0.4021]]}}, "values": {"formation_energy_eV_per_atom": -1.544, "energy_above_hull_meV_per_atom": 69, "cohesive_energy_eV_per_atom": 4.9, "band_gap_eV": 0.0, "states_at_fermi_level_per_eV_per_atom": 0.09, "unenhanced_sommerfeld_coefficient_mJ_per_K2_per_mol_of_atoms": 0.21, "density_g_per_cm3": 4.92, "volume_Å3_per_atom": 21.74, "magnetic_order": "none", "formation_energy_with_spin_orbit_eV_per_atom": -1.543, "band_gap_with_spin_orbit_eV": 0.0, "states_at_fermi_level_with_spin_orbit_per_eV_per_atom": 0.09, "dimensions_of_bonding": 3, "is_polar": true, "nearest_neighbours_Å": {"Cu–S": 2.26, "Ta–S": 2.36, "Sr–S": 2.88}, "neighbours": {"Sr1": "8 S at 2.90 to 3.42 Å", "Sr2": "8 S at 2.88 to 3.44 Å", "Cu": "4 S (1 at 2.26, 1 at 2.29 and 2 at 2.30 Å) and 2 Ta at 2.96 Å [CuS₄ tetrahedron, angles 104 to 114°]", "Ta": "6 S at 2.36 to 2.55 Å and 2 Cu at 2.96 Å [TaS₆ octahedron, angles 84 to 97°]", "S1": "2 Cu at 2.30 Å, 1 Ta at 2.36 Å and 2 Sr at 3.42 and 3.44 Å", "S2": "2 Ta at 2.54 Å (96° apart) and 3 Sr (1 at 3.08 and 2 at 3.15 Å)", "S3": "1 Cu at 2.29 Å, 2 Ta at 2.55 Å and 3 Sr (1 at 3.14 and 2 at 3.34 Å)", "S4": "1 Ta at 2.51 Å and 4 Sr (2 at 2.96 and 2 at 3.01 Å)", "S5": "1 Cu at 2.26 Å and 4 Sr (2 at 2.88 and 2 at 2.90 Å)"}, "shortest_distances_of_other_pairs_Å": {"Sr–Cu": 3.64, "Sr–Sr": 3.78, "Cu–Cu": 3.78, "Ta–Ta": 3.78, "Sr–Ta": 3.88}, "lowest_mixture_of_other_formulas": [{"formula": "Sr17Ta10S42", "space_group": "P1", "share_of_atoms": 0.511, "formation_energy_eV_per_atom": -1.809, "structure_is_from": "the Materials Project"}, {"formula": "Cu3TaS4", "space_group": "P-43m", "share_of_atoms": 0.296, "formation_energy_eV_per_atom": -0.722, "structure_is_from": "the Materials Project"}, {"formula": "SrS", "space_group": "Fm-3m", "share_of_atoms": 0.193, "formation_energy_eV_per_atom": -2.464, "structure_is_from": "the Materials Project"}], "energy_above_that_mixture_meV_per_atom": 69}, "notes_on_the_results": {"notes": ["The states at the Fermi level are averaged over about 0.1 eV. Its bands overlap so little that this average may be what gives it most of them, so they and the Sommerfeld coefficient are only rough.", "Through its 8 S, Sr1 shares faces with 3 Sr, edges with 3 Sr, 2 Cu and 3 Ta, and corners with 4 Sr, 2 Cu and 3 Ta. Through its 8 S, Sr2 shares faces with 3 Sr and 1 Ta, edges with 3 Sr and 2 Ta, and corners with 4 Sr, 5 Cu and 2 Ta. Through its 4 S, Cu shares edges with 2 Sr and 2 Ta, and corners with 7 Sr and 2 Cu (Cu–S–Cu 110°). Through its 6 S, Ta shares a face with 1 Sr, edges with 5 Sr, 2 Cu and 2 Ta, and corners with 5 Sr.", "The formation energy is relative to fcc Sr (ferromagnetic in r²SCAN, unlike the real metal; the moments lower that metal by about 8 meV per Sr atom), fcc Cu, bcc Ta and orthorhombic S₈.", "No lower state came from starting with parallel spins.", "Any gap is under 0.05 eV, as the valence and conduction bands touch or nearly do.", "With spin–orbit coupling it has no gap, as the valence and conduction bands touch. Without it there is none, as they touch."]}, "run_times": {"relaxation_and_ground_state": ["The learned potential PET-MAD, first guess at the structure, which DFT may not use (18 atoms): 18 s on 4 vCPUs (AMD EPYC).", "r²SCAN single point, 2 runs (18 atoms): 28 s (80 k-points, light settings) and 30 s (24 k-points, spin-polarised) on 4 vCPUs (AMD EPYC).", "r²SCAN single point, 3 runs (18 atoms): from 16 s to 19 s (both of those: 80 k-points, spin-polarised, light settings) on 16 vCPUs (AMD EPYC), summing to 53 s.", "r²SCAN relaxation, 2 runs (18 atoms): 16 s (120 k-points, 2 steps) and 20 s (81 k-points, 7 steps) on 16 vCPUs (AMD EPYC).", "r²SCAN single point with band energies, 3 runs (18 atoms, 144 k-points): from 21 s (bands at 26 k-points) to 37 s (bands at 133 k-points) on 16 vCPUs (AMD EPYC), summing to 79 s.", "r²SCAN single point with density of states (18 atoms, 81 k-points, 648-point k-mesh for the density of states): 40 s on 16 vCPUs (AMD EPYC).", "r²SCAN+SOC single point with density of states (18 atoms, 81 k-points, 648-point k-mesh for the density of states): 2.1 min on 16 vCPUs (AMD EPYC).", "r²SCAN+SOC single point with band energies (18 atoms, 81 k-points, bands at 10 k-points): 41 s on 16 vCPUs (AMD EPYC).", "Together these used 1.8 vCPU-hours."]}}